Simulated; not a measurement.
{"formula": "Y4Pd12P", "space_group": "Im-3m", "property": "orbital make-up of the electronic states", "method": {"name": "r²SCAN, with Löwdin's projections of the states", "program": "our DFT code", "known_error": "In our tests on 61 crystals, our DFT code and VASP agreed within 0.05 eV on a centre and 1 point on a share nine times in ten, but another choice of orbitals often changes a share by 10 to 60% of itself, and typically moves a centre by 0.1 eV, or by 0.3 for an early metal's d and 0.7 for a metal's p."}, "notes": ["Our DFT code projects the states on free atoms' orbitals, made orthogonal by Löwdin's method, and our own script averages over energy, so counts and shares are approximate.", "A shell's centre is the mean energy of the middle 80% of its filled states, over all its element's atoms, and its marks are the means around their 10% and 90% points. Its count includes its share of the bonds, so a formally empty shell has one too.", "Energies are from the Fermi level, and states are counted down to −12 eV, or −17 for Y 4d and P 3p. A shell may have gaps between its marks, so its centre is a mean and needn't be a level. Weight in a distant band can pull a mark far out, and the centre too.", "Densities of states are of both spins, and are converged to about 5%, except beside narrow peaks and in dips. Those at the Fermi level are averaged over about 0.1 eV, so beside a steep edge they take in its tail.", "The rest of the states lies in shells that aren't named, such as most elements' outer s, or in no orbital, as between the atoms. Most metals' empty p shells aren't projected on, so their neighbours' counts and shares take in part of that weight.", "The d shell of Y is wide enough to take in part of the neighbours' states, so its weight in the filled states and at the Fermi level can be too high."], "values": {"filled_shells": {"Y 4d": {"electrons_per_atom": 1.9, "centre_eV": -3.41, "lower_mark_eV": -5.3, "upper_mark_eV": -1.1}, "Pd 4d": {"electrons_per_atom": 9.3, "centre_eV": -3.51, "lower_mark_eV": -5.0, "upper_mark_eV": -1.9}, "P 3p": {"electrons_per_atom": 3.5, "centre_eV": -5.67, "lower_mark_eV": -7.0, "upper_mark_eV": -1.0}}, "states_at_the_fermi_level_per_eV_per_atom": 0.2, "mean_states_per_eV_per_atom_in_ranges_from_the_fermi_level": {"−1.5 to 0 eV": 0.33, "−0.3 to 0 eV": 0.21, "0 to 0.3 eV": 0.21, "0 to 1.5 eV": 0.49}, "shares_at_the_fermi_level_percent": {"Pd 4d": 39, "Y 4d": 18, "P 3p": 13, "the rest": 29}, "states_at_the_fermi_level_per_eV_per_atom_of_its_element": {"Y 4d": 0.15, "Pd 4d": 0.11, "P 3p": 0.45}}, "structure": {"cell": {"a": 8.357}, "sites": [["Y", "8c", 0.25, 0.25, 0.25], ["Pd", "12d", 0.25, 0, 0.5], ["Pd", "12e", 0.2752, 0, 0], ["P", "2a", 0, 0, 0]], "relaxed_in": "r²SCAN", "starting_structure": "a calculated one from the Alexandria database"}, "ground_state": {"method": "r²SCAN", "program": "our DFT code", "energy_above_hull_meV_per_atom": 0, "magnetic_order": "none"}, "notes_on_the_results": {"notes": ["Within 1.5 eV of the Fermi level the density of states, per eV and atom and averaged over about 0.1 eV, is highest (1.04) at the lower end of that range. Within 1.5 eV of the Fermi level it is lowest (0.14) at −0.40 eV."]}, "run_times": {"this_property": ["Our DFT code, r²SCAN single point with density of states (17 atoms, 6×6×6 k-mesh, 11×11×11 k-mesh for the density of states): 17 s on 16 vCPUs (AMD EPYC)."]}}